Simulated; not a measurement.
{"formula": "TiMn2GaC2", "space_group": "P6_3/mmc", "property": "magnetic moments under pressure", "method": {"name": "r²SCAN, from cells of slightly less and more volume with the shape and atoms relaxed, at 0 K", "program": "dft", "known_error": "In our tests of r²SCAN on three strongly magnetic metals, the net moment's fall with pressure was within 12% of the measured one in two of them, but three times too small in YFe₂, and in 29 crystals whose d ln m/d ln V was 1 or more, another meta-GGA found no magnetic order in half, and typically differed by a factor of two in the rest."}, "notes": ["r²SCAN can give V, Cr or Mn moments that are too large, or that the real metal lacks, and may then make it far too soft. In one test, on ten metals in which a third or more of the atoms were of those elements and had at least 1 μB, three bulk moduli were 24 to 43% below the measured ones, and the rest within 18%.", "The remaining notes are on the crystal's structure and ground state.", "r²SCAN can give a metal moments that are too large, or that the real one lacks, and can choose the wrong order."], "structure": {"cell": {"a": 2.962, "c": 17.343}, "sites": [["Ti", "2a", 0, 0, 0], ["Mn", "4f", "1/3", "2/3", 0.1317], ["Ga", "2b", 0, 0, 0.25], ["C", "4f", "1/3", "2/3", 0.5761]], "relaxed_in": "r²SCAN", "starting_structure": "a calculated one, made by putting other elements into a structure from the Materials Project or the Crystallography Open Database and relaxing it with the learned potential PET-OMat"}, "values": {"log_moment_slope_with_log_volume": 1.7, "hydrostatic_bulk_modulus_GPa": 168}, "ground_state": {"method": "r²SCAN", "program": "dft", "energy_above_hull_meV_per_atom": 0, "magnetic_order": "antiferromagnetic"}, "notes_on_the_results": {"notes": ["With 2% less and more volume (steps of 0.02 in ln V), and the shape and atoms relaxed, in the same magnetic order, the pressure changes by +3.48 and −3.26 GPa, which is a bulk modulus of 168 GPa. Each 1% of volume changes a by 0.35% and c by 0.30%.", "The integral of the spin density's size, which is 0.97 μB per atom, changes by −3.56% when squeezed and by +3.25% when stretched, so d ln m/d ln V is 1.70."]}, "run_times": {"this_property": ["r²SCAN relaxation in a fixed cell, 7 runs (12 atoms, 867 k-points, spin-polarised): from 18 s (3 steps) to 34 s (4 steps) on 16 vCPUs, summing to 3.1 min."]}}